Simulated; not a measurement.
{"formula": "LiBaCeSe3", "space_group": "Cmcm", "property": "Bader charges", "method": {"name": "r²SCAN+rVV10, with Bader's analysis of the density", "program": "our DFT code", "known_error": "In our tests on over 100 crystals, our DFT code's and VASP's mean charges of an element differed by 0.01 e in the median, and by about 0.3 e at most, in perchlorates, where our DFT code's match a calculation with all the electrons."}, "notes": ["Sites are numbered by element in the order of the structure's list, and are given only where an element's atoms differ by 0.05 e or more.", "A Bader charge is not an oxidation state: in a salt it's usually smaller, and in an alloy it also counts how the atoms share the space.", "Our own script averages the atoms' charges, and gives any maximum of the density on a bond between two like atoms of a non-metal or metalloid to those atoms.", "The remaining notes are on the crystal's structure and ground state.", "r²SCAN leaves the 4f electron of trivalent Ce at the Fermi level, which can make an insulator a metal. A partly filled 4f shell has several states in r²SCAN, and a calculation can end in one that is up to 0.1 eV per atom above the lowest.", "Beside the open 4f shell of trivalent Ce, Eu or Yb, the gap in r²SCAN+rVV10 usually opens at the 4f levels, and was 4 to 8 times too narrow in our tests on five oxides.", "r²SCAN+rVV10 can choose the wrong magnetic order, or give one to a crystal that really has none."], "caution": "The crystal's structure or ground state is in some doubt; see the notes after the results.", "values": {"mean_charges_e": {"Li": 0.87, "Ba": 1.48, "Ce": 1.79, "Se": -1.38}, "charges_of_unlike_sites_e": {"Se1": -1.42, "Se2": -1.36}, "mean_basin_volumes_Å3": {"Li": 3.6, "Ba": 28.0, "Ce": 21.1, "Se": 38.4}}, "structure": {"cell": {"a": 4.349, "b": 13.936, "c": 11.073}, "sites": [["Li", "4c", 0, 0.4715, 0.25], ["Ba", "4c", 0, 0.7472, 0.25], ["Ce", "4a", 0, 0, 0], ["Se", "4c", 0, 0.0716, 0.25], ["Se", "8f", 0, 0.3636, 0.067]], "relaxed_in": "r²SCAN+rVV10", "starting_structure": "a calculated one from the Open Quantum Materials Database"}, "ground_state": {"method": "r²SCAN+rVV10", "program": "our DFT code", "energy_above_hull_meV_per_atom": 0, "magnetic_order": "antiferromagnetic", "kind_of_order_is_decided_in_this_method": false}, "notes_on_the_results": {"notes": ["The remaining notes are on the crystal's structure and ground state.", "The magnetic order is undecided, since the lowest states are too close to rank with confidence.", "The gap depends on the order: in r²SCAN+rVV10 and on the same k-points, another state, with a net moment of 1.0 μB per formula unit, has a gap that is 0.06 eV narrower."]}, "run_times": {"this_property": ["Our DFT code, r²SCAN+rVV10 single point with Bader charges (12 atoms, 108 k-points, spin-polarised): 2.1 min on 16 vCPUs (Intel Xeon)."]}}